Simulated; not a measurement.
{"step": "CHNH* → CH* + NH*", "face": "NiAl(110)", "about": "Part of a network of reactions for the thermal atomic layer deposition of NiAl on itself. The slab was cut from the crystal at rev-vdW-DF2's lattice (a = 2.881 Å), and is 6.2 Å thick, with its lowest 50% of atoms held and Al and Ni outermost. In rev-vdW-DF2 it had the lowest surface energy of 8 endings of 5 low-index faces that aren't polar, each in its smallest cell, at chemical potentials midway between those of the film's equilibria with its two neighbouring solids. In rev-vdW-DF2's tests of this slab with Cl, CO and an adatom, a finer k-mesh than the energies' moved an energy of adsorption by up to 0.02 eV (1.2%), a wider cell (where the site was the same) by 0.01 eV (1.1%), and more held layers by 0.04 eV (2.9%), where the percentages are of those energies' mean size.", "method": "Plane-wave PAW DFT in our DFT code. rev-vdW-DF2 made the structures and vibrations, from starts that learned potentials proposed, and r²SCAN+rVV10, optB88-vdW and RPBE are single points on those structures. optB88-vdW is close kin to rev-vdW-DF2, so their agreement shows little, and RPBE has no dispersion, so it binds large fragments too weakly. A star marks what is adsorbed. Each fragment is alone in its cell on a clean face, where a film that grows is crowded and rough. Energies are electronic, with no zero-point energy unless they say so. The slab is Al32Ni32, with its lowest 32 atoms held, in a cell of 0.94 nm² by 22.5 Å, with a dipole correction. Its k-mesh is 2×2 shifted for structures and 3×3 for energies, which are extrapolated from a Gaussian smearing of 0.2 eV. Each energy had a search for lower electronic states. rev-vdW-DF2's also tested for a magnet, and the other methods have spin only where it found one. Wavenumbers are with the slab held still, so by the reduced mass the stretch of a bond to one of its atoms is too low, by up to about half where that atom is much the lighter. Reactants and products are each at their lowest found, and apart, from runs that aren't among those timed here. Atoms count as bonded within 1.22 times the sum of their covalent radii plus 0.1 Å, and hollows of different stacking aren't told apart.", "search": "The learned potential PET-MAD began 18 scans and 40 guesses with the bonds half made, and refined the lowest, which it also tried at 24 other places. Another learned potential climbed from 32 copies of the lowest tops. DFT tried 1 of the lowest paths, and a lower one may exist. Moves between sites and conformers are taken to be faster than the step. One calculator jumped between all these structures, which is the likely cause of any warning on its trajectory's energy.", "known_errors": ["Against 15 barriers of small molecules on Ru, Rh, Ir and NiAl, derived from measurements (three are those of functionals that match molecular beams, one of them RPBE), the mean absolute error was 0.41 eV (46% of the mean size) in rev-vdW-DF2, 0.50 (55%) in r²SCAN+rVV10, 0.35 (39%) in optB88-vdW and 0.16 (18%) in RPBE. On average rev-vdW-DF2 put the 7 from the gas 0.56 eV (77%) too low, the 5 splittings on the surface 0.29 eV (31%) too low and the 3 recombinations 0.28 eV (22%) too high. In rev-vdW-DF2, 29 differences between them of over 0.2 eV (0.87 on average) were 58% off, and 86% had the right sign. So rev-vdW-DF2 missed our pass mark (0.2 eV and 25%, with differences under 50% off and 85% right in sign). RPBE met it. Trends between faces are barely tested. No measured case had a halogen, a precursor or a large ligand, or was on Mo or a silicide.", "A random 162 steps were searched again on PET-MAD alone, about three times as hard and from another seed. In rev-vdW-DF2 its top was over 0.1 eV lower (about 14% of a typical barrier) in 24, and that much higher in 11. Only 10 of the lower ones were converged saddles that lead to the products, and those were at most 0.5 eV lower.", "As a test of the program alone, VASP made r²SCAN+rVV10 single points on the same structures for 1099 steps of smaller fragments without spin. Its barriers differed from our DFT code's by a mean 0.004 eV (0.6% of their mean size), and by at most 0.03."], "outcome": "The top is a saddle that was converged on DFT's forces, with a negative curvature along its mode. DFT relaxations from its two sides gave the structures before and after it. Those could stop at 0.05 eV/Å, so either may be a shelf and no true minimum.", "top_above_the_reactants_eV": {"rev-vdW-DF2": 0.88, "r²SCAN+rVV10": 0.91, "optB88-vdW": 0.86, "RPBE": 0.93, "range": "0.07 eV, 8% of their mean size (0.05 eV without RPBE)"}, "reaction_energy_eV": {"rev-vdW-DF2": -0.35, "r²SCAN+rVV10": -0.37, "optB88-vdW": -0.45, "RPBE": -0.32, "range": "0.13 eV, 35% of their mean size (0.10 eV without RPBE)", "signs": "agree"}, "rates": {"about": "By transition-state theory, at kT/h over the highest in free energy of the top and the two sides, with no tunnelling, diffusion or count of equivalent paths. Where two fragments meet, a constant is per site, and is to be multiplied by both coverages. The adsorbate's atoms vibrate harmonically on a rigid slab, with imaginary modes and those under 50 cm⁻¹ raised to that, which understates the entropy of what is loosely bound.", "°C": [200, 300, 400], "forward": {"rev-vdW-DF2_zero_point_change_to_the_top_eV": -0.07, "rev-vdW-DF2_prefactor_over_the_top_at_300_°C_per_s": "7.1e+12", "log10_rate_constant_per_s": {"rev-vdW-DF2": [4.2, 5.8, 6.9], "r²SCAN+rVV10": [3.8, 5.4, 6.6], "optB88-vdW": [4.4, 5.9, 7.0], "RPBE": [3.7, 5.3, 6.5], "range": [0.7, 0.6, 0.5], "range_without_RPBE": [0.6, 0.5, 0.4]}}, "backward": {"rev-vdW-DF2_zero_point_change_to_the_top_eV": 0.0, "rev-vdW-DF2_prefactor_over_the_top_at_300_°C_per_s": "9.3e+12", "log10_rate_constant_per_s": {"rev-vdW-DF2": [-0.1, 2.2, 3.8], "r²SCAN+rVV10": [-0.8, 1.6, 3.3], "optB88-vdW": [-1.0, 1.5, 3.2], "RPBE": [-0.3, 2.0, 3.7], "range": [0.9, 0.7, 0.6], "range_without_RPBE": [0.9, 0.7, 0.6]}}}, "in_rev-vdW-DF2": {"apart": {"CHNH*": "C to 1 Al and 2 Ni; N to 1 Al and 1 Ni", "CH*": "C to 2 Al and 2 Ni", "NH*": "N to 2 Al and 1 Ni"}, "along_the_path": {"before": {"eV_against_the_top_on_the_structures_mesh": -0.89, "parting_C1–N3_Å": 1.39, "bonded": "C to 1 Al and 2 Ni; N to 1 Al and 1 Ni"}, "top": {"eV_against_the_top_on_the_structures_mesh": 0.0, "parting_C1–N3_Å": 1.84, "bonded": "C to 2 Al and 2 Ni; N to 2 Al and 1 Ni"}, "after": {"eV_against_the_top_on_the_structures_mesh": -0.74, "parting_C1–N3_Å": 2.66, "bonded": "C to 2 Al and 2 Ni; N to 2 Al and 1 Ni"}}, "at_the_top": {"bonds_to_the_slab_Å": {"C1–Ni(s)": [1.92, 1.95], "C1–Al(s)": [2.22, 2.4], "N3–Al(s)": [1.92, 2.09], "N3–Ni(s)": [1.96]}, "own_bonds_Å": {"C1–H2": 1.1, "C1–N3": 1.84, "N3–H4": 1.02}, "bader_charge_e": -1.8, "bader_charges_e": {"C1": -0.76, "H2": 0.05, "N3": -1.47, "H4": 0.38}, "work_function_eV": {"clean": 4.89, "with_it": 4.35}, "d_band_centre_of_the_bonded_atoms_when_clean_eV": -1.53, "largest_move_of_a_slab_atom_Å": 0.41, "wavenumbers_cm-1": "461i 225 401 443 474 487 738 798 914 1049 2975 3387", "structure_Å": "C1 0.00 0.00 1.02; H2 -0.07 0.19 2.10; N3 0.39 -1.79 1.17; H4 0.31 -1.95 2.18; Al(s) -1.59 1.17 0.01; Al(s) 1.84 -1.20 0.06; Ni(s) -1.10 -1.25 0.02; Ni(s) 1.03 1.19 -0.08; Al(s) 0.10 -3.50 0.00"}}, "run_times": ["a search for a fragment's poses with the learned potential PET-MAD (68 atoms): 92 s on 16 vCPUs (AMD EPYC).", "a search for a step's saddles with the learned potential PET-MAD (68 atoms): 727 s on 16 vCPUs (AMD EPYC).", "rev-vdW-DF2 search for a saddle and its ends in our DFT code, with the learned potential PET-MAD choosing the steps (68 atoms): 274 s on 16 vCPUs (AMD EPYC).", "rev-vdW-DF2 relaxation of a slab in our DFT code (64 atoms): 23 s on 16 vCPUs (AMD EPYC).", "rev-vdW-DF2 single point on a slab in our DFT code, with a search for lower electronic states, 3 runs (64 to 68 atoms): 11 to 207 s each on 16 vCPUs (AMD EPYC).", "r²SCAN+rVV10 single point on a slab in our DFT code, with a search for lower electronic states, 2 runs (64 to 68 atoms): 71 to 127 s each on 16 vCPUs (AMD EPYC).", "optB88-vdW single point on a slab in our DFT code, with a search for lower electronic states, 2 runs (64 to 68 atoms): 18 to 39 s each on 16 vCPUs (AMD EPYC).", "RPBE single point on a slab in our DFT code, with a search for lower electronic states, 2 runs (64 to 68 atoms): 17 to 36 s each on 16 vCPUs (AMD EPYC).", "searches for saddles and their ends with a learned potential, and not DFT (68 atoms): 20 s on one shared H100.", "rev-vdW-DF2 force constants of an adsorbate by finite differences in our DFT code (68 atoms): 297 s on 16 vCPUs (AMD EPYC)."]}